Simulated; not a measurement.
{"formula": "CsCeCoS3", "space_group": "Cmcm", "property": "band gap", "method": {"name": "HSE06, without phonons or spin–orbit coupling", "program": "dft", "known_error": "In our tests on 44 magnetic insulators of 3d metals, HSE06 missed the measured gap, mostly an edge of absorption, by 0.7 eV on average, and was usually too wide."}, "notes": ["HSE06 can open a false gap in a magnetic chalcogenide, pnictide or intermetallic compound of V, Cr, Fe, Co or Ni that is really a metal, or make a real gap far too wide: in one of our tests three times the measured one.", "Coordinates of k are in the reciprocal axes of the conventional cell.", "The remaining notes are on the crystal's structure and ground state.", "r²SCAN leaves the 4f electron of trivalent Ce at the Fermi level, which can make an insulator a metal. A partly filled 4f shell has several states in r²SCAN, and a calculation can end in one that is up to 0.1 eV per atom above the lowest.", "Without a U, r²SCAN+rVV10 can turn an insulating sulfide or selenide with moments into a metal, as r²SCAN did GaV₄S₈ in our tests, though most such metals had no gap in HSE06 either.", "r²SCAN+rVV10 can give a metal moments that are too large, or that the real one lacks, and can choose the wrong order."], "values": {"band_gap_eV": 1.07, "gap_type": "direct", "valence_top_at": "zone-boundary point k = (0.5, 0.5, 0)", "conduction_bottom_at": "zone-boundary point k = (0.5, 0.5, 0)", "least_direct_gap_eV": 1.07}, "structure": {"cell": {"a": 4.037, "b": 15.207, "c": 10.627}, "sites": [["Cs", "4c", 0, 0.2641, 0.25], ["Ce", "4a", 0, 0, 0], ["Co", "4c", 0, 0.5372, 0.25], ["S", "4c", 0, 0.9505, 0.25], ["S", "8f", 0, 0.3833, 0.5684]], "relaxed_in": "r²SCAN+rVV10", "starting_structure": "a calculated one from the Alexandria database"}, "ground_state": {"method": "r²SCAN+rVV10", "program": "dft", "energy_above_hull_meV_per_atom": 0, "band_gap_eV": 0.0, "magnetic_order": "ferrimagnetic"}, "notes_on_the_results": {"notes": ["Both edges belong to the minority spin.", "The structure was relaxed as a metal's, since r²SCAN+rVV10 leaves it no gap."]}, "run_times": {"this_property": ["HSE06 single point with band energies (12 atoms, 81 k-points, bands at 8 k-points, spin-polarised): 44 min on 16 vCPUs (Intel Xeon)."]}}